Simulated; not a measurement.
{"formula": "NaY(BH4)4", "space_group": "Cmcm", "property": "Seebeck coefficient against doping and temperature", "of": {"carriers": "holes"}, "method": {"name": "Boltzmann equation at a constant relaxation time, on r²SCAN's bands with spin–orbit coupling", "program": "The DFT code and BoltzTraP2 26.3.1", "known_error": "In our only tests with gaps over 1 eV in r²SCAN, on three oxides and TiCoSb, whose gaps reach 2.2 eV, it fell short of all 14 measured coefficients, typically by a third. Our checks add no k-points between the lines that a note describes, so a value can occasionally be off by several times what they show, above all where many bands cross near an edge, as in a supercell."}, "notes": ["Each mass is that of one parabolic band with as many holes and the same conductivity or Seebeck coefficient.", "The values without an axis are for grains of all orientations side by side.", "While one sign of carrier conducts, the coefficient depends on how the relaxation time changes with energy, and not on its length. The second set of values has scattering in proportion to the density of states, which in doped crystals missed measurements by more, nearly always falling short, and sometimes had the wrong sign.", "Doping only moves the Fermi level in the static crystal's bands, which is crude at 10²¹ per cm³. Phonon drag and polarons are left out, and whether the crystal can be so doped or so heated isn't calculated.", "The remaining notes are on the crystal's structure and ground state.", "The gap in r²SCAN is typically 20 to 30% too narrow, by our tests."], "caution": "Some of these results are doubtful; see the notes after them.", "values": {"net_doping_per_cm3": [1e+18, 1e+19, 1e+20, 1e+21], "seebeck_coefficient_microvolt_per_K": {"300 K": [752, 553, 355, 154], "600 K": [794, 596, 397, 196], "900 K": [822, 624, 425, 226]}, "seebeck_coefficient_with_scattering_by_density_of_states_microvolt_per_K": {"300 K": [742, 543, 345, 146], "600 K": [790, 591, 393, 193], "900 K": [818, 620, 421, 221]}, "seebeck_coefficient_by_axis_microvolt_per_K": {"a": {"300 K": [752, 554, 355, 153], "600 K": [787, 589, 390, 188], "900 K": [809, 610, 412, 210]}, "b": {"300 K": [768, 570, 371, 170], "600 K": [825, 627, 429, 231], "900 K": [866, 667, 469, 272]}, "c": {"300 K": [744, 545, 347, 149], "600 K": [799, 600, 402, 204], "900 K": [835, 636, 438, 240]}}, "conductivity_over_relaxation_time_1e18_per_ohm_m_s": {"300 K": [0.0061, 0.061, 0.6, 5.5], "600 K": [0.0041, 0.041, 0.41, 3.7], "900 K": [0.003, 0.03, 0.3, 2.8]}, "conductivity_over_relaxation_time_by_axis_1e18_per_ohm_m_s": {"a": {"300 K": [0.012, 0.12, 1.2, 11], "600 K": [0.0081, 0.081, 0.8, 7.3], "900 K": [0.0057, 0.057, 0.56, 5.2]}, "b": {"300 K": [0.0016, 0.016, 0.16, 1.6], "600 K": [0.0013, 0.013, 0.13, 1.3], "900 K": [0.0012, 0.012, 0.12, 1.1]}, "c": {"300 K": [0.0043, 0.043, 0.42, 3.7], "600 K": [0.0028, 0.028, 0.28, 2.6], "900 K": [0.0022, 0.022, 0.22, 2.0]}}, "fermi_level_below_the_valence_band_top_eV": {"300 K": [-0.18, -0.12, -0.06, 0.01], "600 K": [-0.4, -0.28, -0.16, -0.03], "900 K": [-0.64, -0.46, -0.28, -0.09]}, "conductivity_mass_in_electron_masses": {"300 K": [4.6, 4.6, 4.7, 5.2], "600 K": [6.9, 6.9, 7.0, 7.6], "900 K": [9.4, 9.4, 9.5, 10]}, "seebeck_mass_in_electron_masses": {"300 K": [7.4, 7.4, 7.3, 6.3], "600 K": [5.1, 5.1, 5.1, 4.6], "900 K": [4.3, 4.3, 4.2, 4.0]}, "highest_power_factor_over_relaxation_time_1e10_W_per_m_K2_s": {"300 K": 14, "600 K": 14, "900 K": 14}, "doping_at_that_power_factor_per_cm3": {"300 K": 7e+20, "600 K": 1e+21, "900 K": 1e+21}, "seebeck_coefficient_at_that_power_factor_microvolt_per_K": {"300 K": 188, "600 K": 196, "900 K": 226}, "gap_of_these_bands_eV": 6.25}, "structure": {"cell": {"a": 8.393, "b": 12.166, "c": 9.037}, "sites": [["Na", "4a", 0, 0, 0], ["Y", "4c", 0, 0.3496, 0.25], ["B", "8f", 0, 0.2316, 0.0286], ["B", "8g", 0.2424, 0.466, 0.25], ["H", "8f", 0, 0.1766, 0.5813], ["H", "8f", 0, 0.3296, 0.5046], ["H", "8g", 0.1374, 0.0197, 0.25], ["H", "8g", 0.2284, 0.867, 0.25], ["H", "16h", 0.1184, 0.2151, 0.1066], ["H", "16h", 0.1601, 0.4858, 0.1405]], "relaxed_in": "r²SCAN", "starting_structure": "a calculated one from the Materials Project"}, "ground_state": {"method": "r²SCAN", "program": "dft", "energy_above_hull_meV_per_atom": 15, "magnetic_order": "none"}, "notes_on_the_results": {"notes": ["The bands have a gap of 6.25 eV, against a gap of 6.25 eV without spin–orbit coupling.", "Within 0.3 eV of their top, the valence bands have maxima at a point near k = (0.45, 0.05, 0.44) (one valley), at the zone-boundary point k = (0.5, 0.5, 0.5) (one valley), at the zone-boundary point k = (0, 1, 0) (one valley, 0.02 eV lower), at the zone-boundary point k = (0.5, 0.5, 0) (one valley, 0.13 eV lower) and further off at other points. Here k is in the reciprocal axes of the conventional cell. Valleys with a barrier of under 15 meV between them count as one. Where two bands cross, the interpolation can make the crossing look like a valley.", "The sums count the calculated bands' states within 1.2 eV of the band edges, with BoltzTraP2's limit on the Fermi function's argument (fd._FD_XMAX) set to 60. For the second set, our script finds the mean squared velocity at each energy in bins of 0.005 meV, on up to eight randomly shifted k-meshes.", "BoltzTraP2 interpolated the bands from 324 k-points that symmetry leaves distinct, and misses further points near the edges by about 1 meV. The crystal's lattice planes lie up to 9.0 Å apart, so each k-point near a band edge was put on a line of 12 across the zone, at right angles to those planes. As a check, the sums were repeated with lines of half as many, and with a Fourier series that is smoother from one line to the next, each time with other random shifts. That changes the given tables of Seebeck coefficients and conductivities by 3% or less, with a coefficient's size taken as at least 86 μV/K and at most 500.", "The highest power factor is sought among the dopings of 10¹⁷ to 10²¹ per cm³ that give the coefficient the carriers' own sign, and leave the Fermi level within 0.5 eV of the gap. At 600 and 900 K it is still rising at one of those limits."]}, "run_times": {"this_property": ["r²SCAN+SOC single point with band energies, 3 runs (44 atoms, 3×3×3 k-mesh): from 14 s (bands at 14 k-points) to 78 s (bands at 119 k-points) on 16 vCPUs (Intel Xeon), summing to 2.0 min.", "r²SCAN+SOC single point with band energies (44 atoms, 3×3×3 k-mesh, bands at 209 k-points): 3.6 min on 16 vCPUs (Intel Xeon).", "BoltzTraP2, band interpolation and Boltzmann transport, 3 runs (44 atoms, 29 bands): from 26 s to 36 s (both of those: 324 irreducible k-points) on 4 vCPUs (Intel Xeon), summing to 92 s.", "BoltzTraP2, band interpolation and search for valleys (44 atoms, 29 bands, 121 irreducible k-points): 2 s on 4 vCPUs (AMD EPYC).", "Together these used 96 vCPU-minutes."]}}